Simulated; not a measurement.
{"formula": "Ti5Ir6Al", "space_group": "Immm", "property": "Bader charges", "method": {"name": "r²SCAN, with Bader's analysis of the density", "program": "our DFT code", "known_error": "In our tests on over 100 crystals, our DFT code's and VASP's mean charges of an element differed by 0.01 e in the median, and by about 0.3 e at most, in perchlorates, where our DFT code's match a calculation with all the electrons."}, "notes": ["Sites are numbered by element in the order of the structure's list, and are given only where an element's atoms differ by 0.05 e or more.", "A Bader charge is not an oxidation state: in a salt it's usually smaller, and in an alloy it also counts how the atoms share the space.", "Our own script averages the atoms' charges, and gives any maximum of the density on a bond between two like atoms of a non-metal or metalloid to those atoms.", "Electrons between the atoms, as in an electride, count as an atom's unless the density has a maximum there.", "The values leave out spin–orbit coupling.", "The remaining notes are on the crystal's structure and ground state.", "r²SCAN can give a metal moments that are too large, or that the real one lacks, and can choose the wrong order."], "values": {"mean_charges_e": {"Ti": 1.54, "Ir": -1.65, "Al": 2.17}, "charges_of_unlike_sites_e": {"Ti1": 1.43, "Ti2": 1.6, "Ti3": 1.54, "Ir1": -1.78, "Ir2": -1.58}, "mean_basin_volumes_Å3": {"Ti": 8.9, "Ir": 21.1, "Al": 4.6}}, "structure": {"cell": {"a": 4.16, "b": 6.833, "c": 12.354}, "sites": [["Ti", "2a", 0, 0, 0], ["Ti", "4i", 0, 0, 0.3252], ["Ti", "4j", 0.5, 0, 0.1516], ["Ir", "4h", 0, 0.2267, 0.5], ["Ir", "8l", 0, 0.264, 0.1676], ["Al", "2d", 0.5, 0, 0.5]], "relaxed_in": "r²SCAN", "starting_structure": "a calculated one from the Alexandria database"}, "ground_state": {"method": "r²SCAN", "program": "our DFT code", "energy_above_hull_meV_per_atom": 0, "magnetic_order": "antiferromagnetic"}, "run_times": {"this_property": ["Our DFT code, r²SCAN single point with Bader charges (24 atoms, 240 k-points, spin-polarised): 75 s on 16 vCPUs (AMD EPYC)."]}}